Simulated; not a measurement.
{"formula": "Ba2Mg7F18", "space_group": "P-1", "property": "refractive index and optical absorption", "method": {"name": "r²SCAN by independent particles, moved to HSE06's gap, without excitons, local fields, phonons or spin–orbit coupling", "program": "dft", "known_error": "In our tests on 54 crystals with direct gaps over 1.2 eV, it missed the refractive index measured below the gap by 3% on average, while Abbe numbers were about a quarter too high, and absorption near the edge was often only half the measured."}, "notes": ["The onsets rest on HSE06's gap, which is too narrow in such halides, and leave out excitons, which lower a real edge and so take back part of that error. In our tests on five, that gap lay from 1.5 eV under the measured edge of absorption to 0.3 above it.", "The remaining notes are on the crystal's structure and ground state.", "The gap of a halide in r²SCAN is typically 25 to 35% too narrow, by our tests."], "values": {"refractive_index_at_long_wavelengths": 1.44, "electronic_permittivity": 2.06, "refractive_index_at_589_nm": 1.44, "birefringence_at_long_wavelengths": 0.007, "birefringence_at_589_nm": 0.007, "abbe_number": 110, "onset_of_direct_absorption_at_1_per_μm_eV": 9.7, "onset_above_band_gap_eV": 0.07, "onset_of_direct_absorption_at_10_per_μm_eV": 10.31, "direct_absorption_at_589_nm_per_μm": 0, "efficiency_of_an_ideal_solar_cell_0.5_μm_thick_by_direct_absorption_percent": 0.0}, "structure": {"cell": {"a": 6.917, "b": 7.177, "c": 7.421, "alpha": 94.48, "beta": 92.65, "gamma": 116.19}, "sites": [["Ba", "2i", 0.3138, 0.6893, 0.1326], ["Mg", "1a", 0, 0, 0], ["Mg", "2i", 0.18, 0.3828, 0.695], ["Mg", "2i", 0.1912, 0.8754, 0.6802], ["Mg", "2i", 0.389, 0.2704, 0.3789], ["F", "2i", 0.0789, 0.2781, 0.9233], ["F", "2i", 0.0955, 0.1312, 0.257], ["F", "2i", 0.1045, 0.6065, 0.7783], ["F", "2i", 0.103, 0.7714, 0.4291], ["F", "2i", 0.2796, 0.0097, 0.9405], ["F", "2i", 0.2901, 0.1734, 0.6183], ["F", "2i", 0.3232, 0.5118, 0.4775], ["F", "2i", 0.4777, 0.5595, 0.8184], ["F", "2i", 0.4933, 0.9213, 0.6805]], "relaxed_in": "r²SCAN", "starting_structure": "a calculated one from the Open Quantum Materials Database"}, "ground_state": {"method": "r²SCAN", "program": "dft", "energy_above_hull_meV_per_atom": 0, "magnetic_order": "none"}, "notes_on_the_results": {"notes": ["Every transition is moved up by 1.33 eV, which makes the least direct gap 9.63 eV, as in HSE06. That is also its band gap.", "The transition across r²SCAN's least direct gap, at Γ, is allowed: its Kane energy 2|p|²/m is 2.09 eV, as a mean over polarisations. Another strong transition lies only 0.13 eV higher, and isn't counted.", "Some polarisation reaches 1 per μm at 9.64 eV, and at 9.83 eV all of them do, a spread of 0.19 eV. The first polarisation lies at 35° from b and the last at 39° from a, 89° apart.", "Up to 17 eV, the mean ε₂, smoothed, has peaks of 2.2 at 12.5 eV and 1.3 at 15.2 eV."]}, "run_times": {"this_property": ["HSE06 single point with band energies (27 atoms, 3×3×3 k-mesh, bands at 8 k-points): 60 s on 16 vCPUs (AMD EPYC).", "r²SCAN single point with independent-particle optics, 2 runs (27 atoms, 60 k-points): 26 s (1 k-point for the optics, 71 empty bands) and 6.0 min (99 empty bands) on 16 vCPUs (AMD EPYC).", "Together these used 2.0 vCPU-hours."]}}